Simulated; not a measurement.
{"formula": "Ca2AlTaO6", "space_group": "P2_1/c", "property": "refractive index and optical absorption", "method": {"name": "r²SCAN by independent particles, moved to HSE06's gap, without excitons, local fields, phonons or spin–orbit coupling", "program": "dft", "known_error": "In our tests on 54 crystals with direct gaps over 1.2 eV, it missed the refractive index measured below the gap by 3% on average, while Abbe numbers were about a quarter too high, and absorption near the edge was often only half the measured."}, "notes": ["The onsets share the error of HSE06's gap. In our tests on 35 oxides of early transition metals to which it gave over 4 eV, HSE06's gap was always wider than the measured one, mostly an edge of absorption, by 1.0 eV on average.", "The remaining notes are on the crystal's structure and ground state.", "In a wide-gap oxide of Ti, V, Nb, Ta, Mo or W, the gap in r²SCAN is typically 0 to 15% below the measured edge of absorption, by our tests."], "caution": "Some of these results are doubtful; see the notes after them.", "values": {"refractive_index_at_long_wavelengths": 1.97, "electronic_permittivity": 3.87, "refractive_index_at_589_nm": 2.0, "refractive_index_at_589_nm_by_polarisation": {"at 11° from c": 2.0, "along b": 2.0, "at 24° from a": 2.01}, "birefringence_at_long_wavelengths": 0.011, "birefringence_at_589_nm": 0.011, "abbe_number": 40, "onset_of_direct_absorption_at_1_per_μm_eV": 6.03, "onset_above_band_gap_eV": 0.15, "onset_of_direct_absorption_at_10_per_μm_eV": 6.19, "direct_absorption_at_589_nm_per_μm": 0, "efficiency_of_an_ideal_solar_cell_0.5_μm_thick_by_direct_absorption_percent": 0.0}, "structure": {"cell": {"a": 5.362, "b": 5.424, "c": 9.298, "beta": 125.08}, "sites": [["Ca", "4e", 0.2416, 0.0359, 0.749], ["Al", "2a", 0, 0, 0], ["Ta", "2d", 0.5, 0, 0.5], ["O", "4e", 0.1707, 0.2174, 0.4628], ["O", "4e", 0.2449, 0.7091, 0.4622], ["O", "4e", 0.317, 0.0162, 0.2451]], "relaxed_in": "r²SCAN", "starting_structure": "a calculated one from the Open Quantum Materials Database"}, "ground_state": {"method": "r²SCAN", "program": "dft", "energy_above_hull_meV_per_atom": 0, "magnetic_order": "none"}, "notes_on_the_results": {"notes": ["Every transition is moved up by 1.11 eV, which makes the least direct gap 5.96 eV, as in HSE06. The band gap in HSE06 is 5.88 eV, and without phonons nothing is absorbed between the two.", "The transition across r²SCAN's least direct gap, at Γ, is forbidden or nearly so: its Kane energy 2|p|²/m is under 0.01 eV. The first transition at that point whose mean Kane energy is 1 eV or more lies 0.14 eV higher.", "The polarisations' onsets lie close together: their spread, from where one reaches 1 per μm to where all do, is 0.02 eV.", "Up to 13 eV, the mean ε₂, smoothed, has peaks of 8.5 at 6.8 eV, 4.5 at 9.7 eV and 4.7 at 12.1 eV.", "Spin–orbit coupling, which is left out, narrows the least direct gap by 0.07 eV, and may move the onsets by as much."]}, "run_times": {"this_property": ["HSE06 single point with band energies (20 atoms, 24 k-points, bands at 3 k-points): 41 s on 16 vCPUs (AMD EPYC).", "r²SCAN single point with independent-particle optics, 2 runs (20 atoms, 72 k-points): 35 s (1 k-point for the optics, 65 empty bands) and 10 min (82 empty bands) on 4 vCPUs (AMD EPYC).", "Together these used 54 vCPU-minutes."]}}